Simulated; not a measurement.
{"formula": "CuScGeTe3", "space_group": "Cmcm", "property": "electric field gradients and quadrupole couplings", "method": {"name": "r²SCAN+rVV10", "program": "dft", "known_error": "In our tests on 74 crystals, 83 quadrupole couplings of various elements lay typically 10% from the measured ones, and within 25% four times in five, though small ones can be far off."}, "notes": ["The gradients are for atoms at rest. Vzz is the tensor's principal value of largest size. A coupling is the size of eQVzz/h, for the isotope's tabulated quadrupole moment Q (Stone, IAEA, INDC(NDS)-0833, 2021). A site's number counts its element's sites in the structure's order.", "Spin–orbit coupling is left out, which can move the gradients at and beside Te. In our tests it moved some heavy elements' by next to nothing, and Bi's in Bi₂Se₃ by over half.", "The remaining notes are on the crystal's structure and ground state.", "r²SCAN+rVV10 puts Cu's and Ag's filled d levels too high, so such a compound's gap is typically 0.6 to 1.1 eV too narrow, and can close."], "caution": "Some of these results are doubtful; see the notes after them.", "structure": {"cell": {"a": 4.006, "b": 14.348, "c": 10.88}, "sites": [["Cu", "4c", 0, 0.4614, 0.25], ["Sc", "4a", 0, 0, 0], ["Ge", "4c", 0, 0.8247, 0.25], ["Te", "4c", 0, 0.0786, 0.25], ["Te", "8f", 0, 0.357, 0.0524]], "relaxed_in": "r²SCAN+rVV10", "starting_structure": "a calculated one from the Open Quantum Materials Database"}, "values": {"sites": {"Cu": {"Vzz_1e21_V_per_m2": 1.47, "asymmetry": 0.07, "Vzz_axis": "along a", "isotope": "63Cu", "quadrupole_coupling_size_MHz": 7.84, "highest_NQR_line_MHz": 3.92}, "Sc": {"Vzz_1e21_V_per_m2": -1.29, "asymmetry": 0.81, "isotope": "45Sc", "quadrupole_coupling_size_MHz": 6.85, "highest_NQR_line_MHz": 1.37}, "Ge": {"Vzz_1e21_V_per_m2": -1.68, "asymmetry": 0.91, "isotope": "73Ge", "quadrupole_coupling_size_MHz": 7.97, "highest_NQR_line_MHz": 1.23}, "Te1": {"Vzz_1e21_V_per_m2": -13.1, "asymmetry": 0.74}, "Te2": {"Vzz_1e21_V_per_m2": 19.0, "asymmetry": 0.7}}}, "ground_state": {"method": "r²SCAN+rVV10", "program": "dft", "energy_above_hull_meV_per_atom": 118, "magnetic_order": "none"}, "notes_on_the_results": {"notes": ["By Löwdin's projections, Cu's d orbitals hold 9.72 electrons, and dxy + dx²−y² − (dxz + dyz)/2 − dz² is +0.04, with z along the axis of Vzz. These counts move charge from anions to cations, so they compare only between sites with like neighbours, and to about 0.03 electron. A positive imbalance makes Vzz more positive, but uneven p orbitals, which aren't counted, often outweigh it.", "At Sc, Ge, Te1 and Te2, a coarser mesh of k-points may change the gradient by up to a quarter, or by 0.04 × 10²¹ V/m² where it is small.", "Where the asymmetry is near 1, Vzz's sign and axis say little.", "The remaining notes are on the crystal's structure and ground state.", "The crystal's relaxation moved far from the starting structure."]}, "run_times": {"this_property": ["r²SCAN+rVV10 single point with electric field gradients, 2 runs (12 atoms): 21 s (288 k-points) and 28 s (648 k-points) on 16 vCPUs (AMD EPYC).", "r²SCAN+rVV10 single point (12 atoms, 288 k-points): 26 s on 16 vCPUs (AMD EPYC).", "Together these used 20 vCPU-minutes."]}}